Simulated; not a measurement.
{"formula": "IrAgZn4", "space_group": "C2/m", "property": "Mössbauer parameters", "of": {"nucleus": "193Ir"}, "method": {"name": "r²SCAN", "program": "dft", "known_error": "These runs use's own PAW data, which differ from the ground state's."}, "notes": ["Spin–orbit coupling is left out, which can move the gradients at and beside Ir. In our tests it moved some heavy elements' by next to nothing, and Bi's in Bi₂Se₃ by over half.", "Where the asymmetry is near 1, the signs and Vzz's axis say little."], "values": {"sites": {"Ir": {"isomer_shift_mm_per_s": -0.78, "quadrupole_splitting_mm_per_s": 2.63, "Vzz_1e21_V_per_m2": 15.0, "asymmetry": 0.93, "Vzz_axis": "at 56° to its shortest bond (to Zn)"}}}, "structure": {"cell": {"a": 9.164, "b": 2.912, "c": 6.987, "beta": 112.37}, "sites": [["Ir", "2a", 0, 0, 0], ["Ag", "2c", 0, 0, 0.5], ["Zn", "4i", 0.332, 0, 0.6803], ["Zn", "4i", 0.335, 0, 0.1548]], "relaxed_in": "r²SCAN", "starting_structure": "a calculated one from the Alexandria database"}, "ground_state": {"method": "r²SCAN", "program": "dft", "energy_above_hull_meV_per_atom": 83, "magnetic_order": "none"}, "notes_on_the_results": {"notes": ["The parameters are for atoms at rest. Velocities are for the γ ray of 73 keV. The splitting has the sign of eQVzz, for the ground level's tabulated quadrupole moment Q of +751 mb (Stone, IAEA, INDC(NDS)-0833, 2021).", "By Löwdin's projections in the DFT code, Ir's d orbitals hold 8.58 electrons, and dxy + dx²−y² − (dxz + dyz)/2 − dz² is −0.06, with z along the axis of Vzz. These counts move charge from anions to cations, so they compare only between sites with like neighbours, and to about 0.03 electron. A positive imbalance makes Vzz more positive, but uneven p orbitals, which aren't counted, often outweigh it.", "The isomer shift is against Ir metal, from the density at the nucleus by a straight line that is fitted to the measured shifts of 7 sites. So few sites make the known error itself unsure, and five of them are complex ions, which we calculated in salts of our own choice."]}, "run_times": {"this_property": ["r²SCAN single point with electric field gradients (6 atoms, 4,500 k-points): 78 s on 4 vCPUs (Intel Xeon).", "r²SCAN single point with electric field gradients on a coarser k-mesh as a check (6 atoms, 2,100 k-points): 67 s on 4 vCPUs (Intel Xeon).", "r²SCAN single point (6 atoms, 972 k-points): 21 s on 4 vCPUs (AMD EPYC).", "Together these used 11 vCPU-minutes."]}}